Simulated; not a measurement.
{"formula": "Cs2TlCrF6", "space_group": "Fm-3m", "property": "electric field gradients and quadrupole couplings", "method": {"name": "r²SCAN+U (U = 1 eV on Cr)", "program": "dft", "known_error": "In our tests on 74 crystals, none a known magnet or with a U, 83 quadrupole couplings lay typically 10% from the measured ones, but small ones can be far off, and in four salts with nearly degenerate d orbitals Fe's Mössbauer splittings were mostly 1.6 to 3 times too large."}, "notes": ["The gradients are for atoms at rest. Vzz is the tensor's principal value of largest size.", "Spin–orbit coupling is left out, which can move the gradients at and beside Tl. In our tests it moved some heavy elements' by next to nothing, and Bi's in Bi₂Se₃ by over half.", "The gradients are those of the magnetic state, whose order, uneven filling of the orbitals or slight distortion can give a site a gradient or an asymmetry that the structure's symmetry forbids. Where it makes a site's atoms differ, the largest is given.", "The remaining notes are on the crystal's structure and ground state.", "In our tests on five chlorides and bromides, the gap in r²SCAN with a U was up to 1.5 eV too narrow. We have tested no fluoride, whose gap may be several eV too narrow.", "With spin–orbit coupling a gap in r²SCAN+U is usually too narrow, so it needn't be nearer the real one than the gap without.", "r²SCAN+U can choose the wrong magnetic order, or give one to a crystal that really has none."], "caution": "The crystal's structure or ground state is in some doubt; see the notes after the results.", "structure": {"cell": {"a": 9.172}, "sites": [["Cs", "8c", 0.25, 0.25, 0.25], ["Tl", "4a", 0, 0, 0], ["Cr", "4b", 0.5, 0.5, 0.5], ["F", "24e", 0.2905, 0, 0]], "relaxed_in": "r²SCAN+U (U = 1 eV on Cr)", "starting_structure": "a calculated one from the Materials Project"}, "values": {"sites": {"Cs": {"Vzz_1e21_V_per_m2": 0.0}, "Tl": {"Vzz_1e21_V_per_m2": 0.0}, "Cr": {"Vzz_1e21_V_per_m2": 0.0}, "F": {"Vzz_1e21_V_per_m2": 8.02, "asymmetry": 0.0, "Vzz_axis": "along ⟨100⟩ (towards a neighbouring Cr)"}}}, "ground_state": {"method": "r²SCAN+U", "program": "dft", "energy_above_hull_meV_per_atom": 0, "magnetic_order": "antiferromagnetic", "kind_of_order_is_decided_in_this_method": false}, "notes_on_the_results": {"notes": ["Among the atoms of F, Vzz lies along 3 different directions.", "By Löwdin's projections, F's p orbital along the axis of Vzz holds 1.79 electrons, and the two across it 1.91 each on average. These counts move charge from anions to cations, so they compare only between sites with like neighbours, and to about 0.03 electron. In our tests an imbalance of under 0.2 electron followed the gradient poorly.", "The remaining notes are on the crystal's structure and ground state.", "The magnetic order is undecided, since the lowest states are too close to rank with confidence.", "The gap depends on the order: in r²SCAN+U and on the same k-points, another state, with a net moment of 3.0 μB per formula unit, has a gap that is 0.17 eV narrower."]}, "run_times": {"this_property": ["r²SCAN+U single point with electric field gradients (20 atoms, 108 k-points, spin-polarised): 19 s on 16 vCPUs (Intel Xeon).", "r²SCAN+U single point (20 atoms, 108 k-points, spin-polarised): 22 s on 16 vCPUs (Intel Xeon).", "Together these used 11 vCPU-minutes."]}}